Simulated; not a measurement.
{"formula": "GdCoGa2", "space_group": "Cmmm", "property": "altermagnetism and spin splitting", "method": {"name": "r²SCAN", "program": "dft", "known_error": "Its classing of a given order agreed with a second analysis for all 137 antiferromagnets in our tests, so it is as sure as the calculated order and structure."}, "notes": ["The remaining notes are on the crystal's structure and ground state.", "r²SCAN puts the magnetic metals Cr, Fe and Co too low in energy beside many of their compounds, so one that has been made can seem unstable, most of all where that element is among its competing phases.", "r²SCAN can give a metal moments that are too large, or that the real one lacks, and can choose the wrong order."], "caution": "The crystal's structure or ground state is in some doubt; see the notes after the results.", "values": {"is_altermagnet": false, "largest_spin_moment_within_a_sphere_μB": 7.11}, "structure": {"cell": {"a": 4.09, "b": 17.634, "c": 4.046}, "sites": [["Gd", "4i", 0, 0.3558, 0], ["Co", "4j", 0, 0.0731, 0.5], ["Ga", "2a", 0, 0, 0], ["Ga", "2c", 0.5, 0, 0.5], ["Ga", "4j", 0, 0.2085, 0.5]], "relaxed_in": "r²SCAN", "starting_structure": "a calculated one from the Materials Project"}, "ground_state": {"method": "r²SCAN", "program": "dft", "energy_above_hull_meV_per_atom": 49, "magnetic_order": "antiferromagnetic"}, "notes_on_the_results": {"notes": ["In the calculated order, Co spins are opposed in all of the Co–Co pairs at 2.58 Å. In the calculated order, Gd spins are opposed in all of the Gd–Gd pairs at 4.05 Å and in all at 4.09 Å. The real crystal's pattern can be another.", "It isn't an altermagnet, since a translation takes one spin's atoms to the other's, which makes the two spins' bands the same at every k-point. None of the orders that were searched is one.", "The remaining notes are on the crystal's structure and ground state.", "In its magnetic order, a distortion strains the crystal by up to 0.2% and shifts atoms by up to 0.01 Å, which is averaged out in the structure that is given."]}}